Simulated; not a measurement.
{"formula": "BaBiAuTe3", "space_group": "P2_1/m", "property": "refractive index and optical absorption", "method": {"name": "r²SCAN with spin–orbit coupling, by independent particles, with the shift that would give HSE06's gap without the coupling, and without excitons, local fields or phonons", "program": "dft"}, "notes": ["Optical spectrum by independent particles, in the DFT code with r²SCAN and spin–orbit coupling, on the structure that r²SCAN+rVV10 relaxed, without excitons, local fields or phonons. Each transition is smeared by 0.1 eV, which limits how well an onset is placed.", "The remaining notes are on the crystal's structure and ground state.", "Without spin–orbit coupling, the gap in r²SCAN+rVV10 of a compound of Pb, Bi or Po can be far wider than the real one, as it is in PbTe and Bi₂Te₃.", "With spin–orbit coupling a gap in r²SCAN+rVV10 is usually too narrow, so it needn't be nearer the real one than the gap without."], "caution": "Some of these results are doubtful; see the notes after them.", "structure": {"cell": {"a": 9.251, "b": 4.527, "c": 9.93, "beta": 102.3}, "sites": [["Ba", "2e", 0.1745, 0.25, 0.2578], ["Bi", "2e", 0.665, 0.25, 0.1468], ["Au", "2e", 0.0687, 0.25, 0.5772], ["Te", "2e", 0.1093, 0.25, 0.8765], ["Te", "2e", 0.5643, 0.25, 0.8288], ["Te", "2e", 0.7533, 0.25, 0.4698]], "relaxed_in": "r²SCAN+rVV10", "starting_structure": "a calculated one from the Alexandria database"}, "values": {"refractive_index_at_589_nm": null, "onset_of_direct_absorption_at_1_per_μm_eV": null}, "ground_state": {"method": "r²SCAN+rVV10", "program": "dft", "energy_above_hull_meV_per_atom": 49, "magnetic_order": "none"}, "notes_on_the_results": {"notes": ["Since the unshifted direct gap with the coupling is so narrow, none of the figures in these notes is given as a value.", "Every transition is moved up by 0.29 eV, which without the coupling would make the least direct gap 1.04 eV, as in HSE06. The coupling narrows r²SCAN's least direct gap by 0.64 eV, to 0.11 eV, which the shift makes 0.41 eV. It narrows r²SCAN's band gap by 0.64 eV, and the same change turns the 0.95 eV in HSE06 into 0.31 eV.", "Averaged over polarisations, absorption reaches 1 per μm (10⁴ cm⁻¹) at 0.54 eV, which is 0.22 eV above the band gap of 0.31 eV, and 10 per μm at 1.53 eV. At 589 nm (2.10 eV) it is 35 per μm.", "Some polarisation reaches 1 per μm at 0.41 eV, and at 1.02 eV all of them do, a spread of 0.61 eV. The first polarisation lies along b and the last at 27° from a, 90° apart. In between, the strongest absorption falls back to 1.0 per μm, at 0.73 eV.", "Up to 7 eV, the mean ε₂ has a peak of 17 at 3.7 eV.", "With the ions held, the mean permittivity is 14.73 in the static limit, for a long-wave index of 3.84 and a birefringence of 0.522. At 589 nm the mean refractive index is 4.22 (4.00 along b, 4.39 at 45° from c and 4.30 at 33° from a), with a birefringence of 0.394. That photon's energy lies above the direct gap, so the index there is the real part of a complex one, and can change fast with the wavelength. The mean index doesn't rise from 656 nm to 486, where it is 4.35 and 3.77, so it has no Abbe number.", "Sunlight (AM1.5G) offers 68.8 mA/cm² above the band gap of 0.31 eV, of which a film 500 nm thick on a mirror, with no reflection at its front, absorbs 60.4 by direct transitions. With only the radiative loss of a perfect absorber with that gap, the film's efficiency would be 4.9%.", "Without the coupling, by the same functional and shift, absorption would reach 1 per μm at 1.55 eV, which is 0.60 eV above its band gap of 0.95 eV; the spread between polarisations would be 0.53 eV; at 589 nm the absorption would be 11 per μm and the index 4.56; the film's efficiency would be 19.9%.", "The shift exceeds the unshifted direct gap with the coupling, so the strength of the absorption near the edge is uncertain. With the coupling the unshifted direct gap is under 0.15 eV. In this sum one k-point at so narrow a gap stands for its whole cell of the mesh, or is missed, so the absorption near the edge and the permittivity can be out several times over."], "on_the_method": {"known_error": "Our tests don't cover a spectrum that fails its checks."}}, "run_times": {"this_property": ["r²SCAN single point, 2 runs (12 atoms): 16 s (30 k-points) and 41 s (96 k-points) on 4 vCPUs (AMD EPYC).", "r²SCAN single point with band energies, 2 runs (12 atoms, 60 k-points): 18 s (bands at 39 k-points) and 39 s (bands at 126 k-points) on 16 vCPUs (Intel Xeon).", "HSE06 single point with band energies (12 atoms, 48 k-points, bands at 2 k-points): 26 s on 32 vCPUs (AMD EPYC).", "r²SCAN+SOC single point with band energies (12 atoms, 36 k-points, with a search for the band edges over many further k-points): 29 s on 16 vCPUs (AMD EPYC).", "r²SCAN+SOC ground state and band symmetries (12 atoms, 96 k-points): 3.2 min on 16 vCPUs (AMD EPYC).", "r²SCAN+SOC single point with independent-particle optics (12 atoms, 72 k-points, 576-point k-mesh for the optics, 160 empty bands): 32 min on 32 vCPUs (AMD EPYC).", "r²SCAN single point with independent-particle optics (12 atoms, 72 k-points, 576-point k-mesh for the optics, 80 empty bands): 3.1 min on 16 vCPUs (AMD EPYC).", "r²SCAN single point with independent-particle optics (12 atoms, 80 k-points, 80 empty bands): 23 min on 4 vCPUs (AMD EPYC).", "Together these used 21 vCPU-hours."]}}